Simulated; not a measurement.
{"formula": "Y6Pd2Ga", "space_group": "Immm", "property": "relaxed structure and formation energy", "method": {"name": "r²SCAN", "program": "dft", "known_error": "On alloys and other crystals with few anions or none in our tests, it missed measured formation enthalpies by 0.05 eV per atom and volumes by 1.5% on average. Its competing phases and elements may have used any of our builds. Put on one zero, their energies agreed within 0.13 meV per atom in nine of ten, but about one magnetic run in fifty ended in another state."}, "notes": ["A learned potential took the relaxation's first steps, and DFT finished it. No distortion of lower symmetry was looked for, except any that an order of spins or orbitals brings, so the crystal may be unstable against one.", "The hull is built from a list of measured and predicted phases of these elements, in the same method. Most of those were relaxed by a learned potential and then loosely by DFT, which in a few left the potential's cell as it was.", "In our tests the cohesive energies of 22 transition metals missed by 0.4 eV per atom on average, and a compound carries its elements' errors in proportion.", "The states at the Fermi level are averaged over about 0.1 eV.", "A label such as Y1 counts that element's sites, in the structure's order.", "The formation energy is relative to hcp Y (ferromagnetic in r²SCAN, unlike the real metal; the moments lower that metal by about 40 meV per Y atom), fcc Pd (ferromagnetic in r²SCAN, unlike the real metal; the moments lower that metal by about 10 meV per Pd atom) and α-Ga.", "Our list of phases has no other structure of this formula, so none was compared."], "structure": {"cell": {"a": 9.435, "b": 9.789, "c": 10.222}, "sites": [["Y", "8l", 0, 0.3077, 0.2366], ["Y", "8m", 0.2, 0, 0.1693], ["Y", "8n", 0.2852, 0.3218, 0], ["Pd", "4g", 0, 0.1571, 0], ["Pd", "4i", 0, 0, 0.3659], ["Ga", "2b", 0, 0.5, 0.5], ["Ga", "2d", 0.5, 0, 0.5]], "relaxed_in": "r²SCAN", "before_relaxation": {"source": "a calculated one from the Alexandria database", "space_group": "Immm", "cell": {"a": 9.476, "b": 9.738, "c": 10.269}, "sites": [["Y", "8l", 0, 0.3075, 0.2391], ["Y", "8m", 0.2021, 0, 0.1701], ["Y", "8n", 0.2824, 0.3212, 0], ["Pd", "4g", 0, 0.1573, 0], ["Pd", "4i", 0, 0, 0.3668], ["Ga", "2b", 0, 0.5, 0.5], ["Ga", "2d", 0.5, 0, 0.5]]}}, "values": {"formation_energy_eV_per_atom": -0.576, "energy_above_hull_meV_per_atom": 26, "cohesive_energy_eV_per_atom": 4.55, "band_gap_eV": 0.0, "states_at_fermi_level_per_eV_per_atom": 0.69, "unenhanced_sommerfeld_coefficient_mJ_per_K2_per_mol_of_atoms": 1.63, "density_g_per_cm3": 5.74, "volume_Å3_per_atom": 26.22, "magnetic_order": "none", "dimensions_of_bonding": 3, "is_polar": false, "nearest_neighbours_Å": {"Pd–Pd": 2.74, "Y–Pd": 2.76, "Y–Ga": 3.06}, "neighbours": {"Y1": "2 Pd at 2.83 and 3.29 Å, 2 Ga at 3.06 and 3.29 Å and 8 Y (2 at 3.53, 2 at 3.60 and 4 at 3.62 Å)", "Y2": "3 Pd (1 at 2.76 and 2 at 2.99 Å), 1 Ga at 3.32 Å and 10 Y at 3.46 to 3.81 Å", "Y3": "3 Pd (2 at 3.00 and 1 at 3.14 Å), 2 Ga at 3.21 and 3.75 Å and 9 Y at 3.49 to 3.81 Å", "Pd1": "8 Y (2 at 2.83, 4 at 2.99 and 2 at 3.14 Å), 1 Pd at 3.08 Å and 1 Ga at 3.36 Å", "Pd2": "1 Pd at 2.74 Å and 8 Y (2 at 2.76, 4 at 3.00 and 2 at 3.29 Å)", "Ga1": "12 Y (4 at 3.29, 4 at 3.32 and 4 at 3.75 Å) [icosahedron]", "Ga2": "8 Y (4 at 3.06 and 4 at 3.21 Å) and 2 Pd at 3.36 Å"}, "lowest_mixture_of_other_formulas": [{"formula": "Y3Pd", "space_group": "Pnma", "share_of_atoms": 0.556, "formation_energy_eV_per_atom": -0.481, "structure_is_from": "the Materials Project"}, {"formula": "Y3Ga2", "space_group": "I4/mcm", "share_of_atoms": 0.278, "formation_energy_eV_per_atom": -0.653, "structure_is_from": "the Materials Project"}, {"formula": "YPd", "space_group": "Cmcm", "share_of_atoms": 0.167, "formation_energy_eV_per_atom": -0.921, "structure_is_from": "the Materials Project"}], "energy_above_that_mixture_meV_per_atom": 26}, "notes_on_the_results": {"notes": ["The relaxed crystal is itself among the listed phases, one from Alexandria.", "No lower state came from starting with parallel or opposed spins."]}, "run_times": {"relaxation_and_ground_state": ["The learned potential PET-MAD, first guess at the structure, which DFT may not use (18 atoms): 13 s on 4 vCPUs (Intel Xeon).", "r²SCAN single point, 2 runs (18 atoms): 30 s (4×4×4 k-mesh, light settings) and 67 s (3×3×3 k-mesh, spin-polarised) on 4 vCPUs (Intel Xeon).", "r²SCAN single point, 10 runs (18 atoms): from 17 s to 67 s (both of those: 4×4×4 k-mesh, spin-polarised, light settings) on 16 vCPUs, summing to 5.2 min.", "r²SCAN relaxation (18 atoms, 96 k-points, 5 steps): 40 s on 16 vCPUs (Intel Xeon).", "r²SCAN single point with band energies (18 atoms, 96 k-points, bands at 107 k-points): 49 s on 16 vCPUs (Intel Xeon).", "Together these used 1.9 vCPU-hours."]}}